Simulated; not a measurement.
{"formula": "MgCrPd14", "space_group": "P4/mmm", "property": "electric field gradients and quadrupole couplings", "method": {"name": "r²SCAN", "program": "our DFT code", "known_error": "In our tests on 74 crystals, none a known magnet or with a U, 83 quadrupole couplings lay typically 10% from the measured ones, but small ones can be far off, and in four salts with nearly degenerate d orbitals Fe's Mössbauer splittings were mostly 1.6 to 3 times too large."}, "notes": ["The gradients are for atoms at rest. Vzz is the tensor's principal value of largest size. A coupling is the size of eQVzz/h, for the isotope's tabulated quadrupole moment Q (Stone, IAEA, INDC(NDS)-0833, 2021). A site's number counts its element's sites in the structure's order.", "The gradients are those of the magnetic state, whose order, uneven filling of the orbitals or slight distortion can give a site a gradient or an asymmetry that the structure's symmetry forbids. Where it makes a site's atoms differ, the largest is given. An NQR line leaves out the hyperfine field of that order, which would split it.", "The remaining notes are on the crystal's structure and ground state.", "r²SCAN puts the magnetic metals Cr, Fe and Co too low in energy beside many of their compounds, so one that has been made can seem unstable, most of all where that element is among its competing phases.", "r²SCAN can give a metal moments that are too large, or that the real one lacks, and can choose the wrong order."], "caution": "Some of these results are doubtful; see the notes after them.", "values": {"sites": {"Mg": {"Vzz_1e21_V_per_m2": -0.08, "asymmetry": 0.0, "Vzz_axis": "along c", "isotope": "25Mg", "quadrupole_coupling_size_MHz": 0.382, "highest_NQR_line_MHz": 0.115}, "Cr": {"Vzz_1e21_V_per_m2": 0.9, "asymmetry": 0.0, "isotope": "53Cr", "quadrupole_coupling_size_MHz": 3.26, "highest_NQR_line_MHz": 1.63}, "Pd1": {"Vzz_1e21_V_per_m2": -3.45, "asymmetry": 0.0, "isotope": "105Pd", "quadrupole_coupling_size_MHz": 55.1, "highest_NQR_line_MHz": 16.5}, "Pd2": {"Vzz_1e21_V_per_m2": -2.93, "asymmetry": 0.0, "isotope": "105Pd", "quadrupole_coupling_size_MHz": 46.8, "highest_NQR_line_MHz": 14.0}, "Pd3": {"Vzz_1e21_V_per_m2": 0.73, "asymmetry": 0.62, "isotope": "105Pd", "quadrupole_coupling_size_MHz": 11.6, "highest_NQR_line_MHz": 3.27}, "Pd4": {"Vzz_1e21_V_per_m2": -2.2, "asymmetry": 0.52, "isotope": "105Pd", "quadrupole_coupling_size_MHz": 35.1, "highest_NQR_line_MHz": 10.0}, "Pd5": {"Vzz_1e21_V_per_m2": 1.08, "asymmetry": 0.45, "isotope": "105Pd", "quadrupole_coupling_size_MHz": 17.3, "highest_NQR_line_MHz": 5.0}}}, "structure": {"cell": {"a": 5.514, "c": 7.846}, "sites": [["Mg", "1a", 0, 0, 0], ["Cr", "1c", 0.5, 0.5, 0], ["Pd", "1b", 0, 0, 0.5], ["Pd", "1d", 0.5, 0.5, 0.5], ["Pd", "2e", 0, 0.5, 0.5], ["Pd", "2f", 0, 0.5, 0], ["Pd", "8r", 0.2514, 0.2514, 0.2466]], "relaxed_in": "r²SCAN", "starting_structure": "a calculated one from the Alexandria database"}, "ground_state": {"method": "r²SCAN", "program": "our DFT code", "energy_above_hull_meV_per_atom": 11, "magnetic_order": "ferromagnetic"}, "notes_on_the_results": {"notes": ["The gradient at Pd1, Pd2, Pd3, Pd4 and Pd5 is what is left of large parts that cancel. In our repeats of gradients over 0.3 × 10²¹ V/m² that passed our other checks, our DFT code's and VASP's sizes differed by over a quarter at 3 of 36 sites of Pd and 12 of 55 of Pt.", "At Cr, Pd1, Pd2, Pd3, Pd4 and Pd5, a coarser mesh of k-points may change the gradient by up to a quarter, or by 0.04 × 10²¹ V/m² where it is small."]}, "run_times": {"this_property": ["Our DFT code, r²SCAN single point with electric field gradients, 2 runs (16 atoms, spin-polarised): 35 s (392 k-points) and 58 s (768 k-points) on 16 vCPUs (AMD EPYC)."]}}